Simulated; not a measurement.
{"formula": "MoSe2", "space_group": "P6_3/mmc", "property": "large polarons", "method": {"name": "r²SCAN+rVV10, by Fröhlich's model and Feynman's solution of it, from the band masses, the Born charges and the vibrations at Γ, with the response to a field in r²SCAN", "program": "dft", "known_error": "In our tests on six simple semiconductors and halides, the electrons' coupling lay within 20% of the value that follows from measurements in five (listed by Devreese, arXiv:cond-mat/0004497) and was half of it in CuCl (whose measured phonon we took from memory), and holes, edges of d or f bands and compounds of Pb, Bi or Po weren't tested."}, "notes": ["Spin–orbit coupling is left out. Where the edge is made of the p, d or f levels of Se, it can change a mass severalfold, and the other values change with the mass.", "Masses are in electron masses, at the polar phonons' energy from each band edge, and α is the Fröhlich coupling. The model leaves out short-range forces, which can trap a carrier whatever its α.", "Here k is in the reciprocal vectors of the cell that is given.", "The remaining notes are on the crystal's structure and ground state.", "A real form can lie above another if it is made at high pressure or temperature. DFT can also misrank two forms, as r²SCAN puts rutile above anatase, and hcp Co above bcc."], "caution": "Some of these results are doubtful; see the notes after them.", "values": {"electron_frohlich_coupling": 0.025, "electron_polaron_binding_meV": 0.93, "electron_polaron_mass_m_e": 0.64, "hole_frohlich_coupling": 0.031, "hole_polaron_binding_meV": 1.1, "hole_polaron_mass_m_e": 0.97, "mean_longitudinal_polar_phonon_meV": 37}, "structure": {"cell": {"a": 3.309, "c": 13.226}, "sites": [["Mo", "2b", 0, 0, 0.25], ["Se", "4f", "1/3", "2/3", 0.1248]], "relaxed_in": "r²SCAN+rVV10", "starting_structure": "a calculated one from the Materials Project"}, "ground_state": {"method": "r²SCAN+rVV10", "program": "dft", "energy_above_hull_meV_per_atom": 6, "magnetic_order": "none"}, "notes_on_the_results": {"notes": ["ε∞ is 12.79 and ε₀ is 13.1, and 1/ε∞ − 1/ε₀, as a mean over directions, is 0.00164. The longitudinal polar modes that screen most lie between 36 and 44 meV.", "Electrons, at a point near k = (0.19, 0.19, 0): the conductivity mass is 0.64, and α uses ⟨√m⟩² = 0.65. Summed over the polar modes, α is 0.03, and with a mean phonon of 37 meV the length √(ħ/2mω) is 12.7 Å. The polaron is bound by 0.93 meV, and its mass is 0.64. Another valley, 0.07 eV further from the gap, is left out.", "Holes, at Γ: the conductivity mass is 0.96, and α uses ⟨√m⟩² = 0.96. Summed over the polar modes, α is 0.03, and with a mean phonon of 37 meV the length √(ħ/2mω) is 10.4 Å. The polaron is bound by 1.1 meV, and its mass is 0.97.", "The lowest vibration at Γ, at 18 cm⁻¹, is too near zero to tell whether the crystal would distort.", "With so narrow a calculated gap, ε∞ and a light band's mass can be far off, and the polarons' values with them.", "The remaining notes are on the crystal's structure and ground state.", "The crystal lies 6 meV per atom above another structure of this formula, one from the Materials Project in space group R3m.", "At its size, the gap in r²SCAN+rVV10 is typically 20 to 40% too narrow, by our tests, and can be under half the real one."]}, "run_times": {"this_property": ["r²SCAN+rVV10 finite-difference Γ-point phonons with their ground state (6 atoms, 128 k-points): 21 s on 16 vCPUs (AMD EPYC).", "r²SCAN DFPT permittivity and Born charges with their ground state (6 atoms, 128 k-points, 128-point k-mesh for the field's response in a reduced basis): 60 s on 4 vCPUs (AMD EPYC).", "r²SCAN+rVV10 single point with band energies, 6 runs (6 atoms, 98 k-points): from 3 s (bands at 1 k-point) to 6 s (bands at 99 k-points) on 4 vCPUs (AMD EPYC), summing to 22 s.", "Together these used 11 vCPU-minutes."]}}